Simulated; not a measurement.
{"formula": "Ba3Ce2UN6", "space_group": "C2/m", "property": "electric field gradients and quadrupole couplings", "method": {"name": "r²SCAN", "program": "dft", "known_error": "In our tests on 74 crystals, none a known magnet or with a U, 83 quadrupole couplings lay typically 10% from the measured ones, but small ones can be far off, and in four salts with nearly degenerate d orbitals Fe's Mössbauer splittings were mostly 1.6 to 3 times too large."}, "notes": ["The gradients are for atoms at rest. Vzz is the tensor's principal value of largest size. A coupling is the size of eQVzz/h, for the isotope's tabulated quadrupole moment Q (Stone, IAEA, INDC(NDS)-0833, 2021). A site's number counts its element's sites in the structure's order.", "Spin–orbit coupling is left out, which can move the gradients at and beside Ce and U. In our tests it moved some heavy elements' by next to nothing, and Bi's in Bi₂Se₃ by over half.", "The gradients are those of the magnetic state, whose order, uneven filling of the orbitals or slight distortion can give a site a gradient or an asymmetry that the structure's symmetry forbids. Where it makes a site's atoms differ, the largest is given. An NQR line leaves out the hyperfine field of that order, which would split it.", "The remaining notes are on the crystal's structure and ground state.", "r²SCAN leaves the 4f electron of trivalent Ce at the Fermi level, which can make an insulator a metal. A partly filled 4f shell has several states in r²SCAN, and a calculation can end in one that is up to 0.1 eV per atom above the lowest.", "A partly filled 5f shell has several states in r²SCAN, and a calculation can end in one that is up to 0.1 eV per atom above the lowest, with another gap and another ranking of the magnetic orders. In our tests, r²SCAN's volumes for metals with moments on uranium ran from 4% too small to 7% too large. In our tests against measurement, r²SCAN bound U₂N₃ too strongly, by 0.12 to 0.15 eV per atom, though it had UN's formation energy right.", "DFT can miss strong correlation in the 5f bands of uranium, so the real states at the Fermi level may be quite different.", "r²SCAN can give a metal moments that are too large, or that the real one lacks, and can choose the wrong order."], "caution": "Some of these results are doubtful; see the notes after them.", "values": {"sites": {"Ba1": {"Vzz_1e21_V_per_m2": -26.4, "asymmetry": 0.09, "isotope": "137Ba", "quadrupole_coupling_size_MHz": 151, "highest_NQR_line_MHz": 75.4}, "Ba2": {"Vzz_1e21_V_per_m2": -25.1, "asymmetry": 0.07, "isotope": "137Ba", "quadrupole_coupling_size_MHz": 143, "highest_NQR_line_MHz": 71.7}, "Ce": {"Vzz_1e21_V_per_m2": null}, "U": {"Vzz_1e21_V_per_m2": null}, "N1": {"Vzz_1e21_V_per_m2": 0.78, "asymmetry": 0.28, "Vzz_axis": "at 62° to its shortest bond (to U)", "isotope": "14N", "quadrupole_coupling_size_MHz": 0.384, "highest_NQR_line_MHz": 0.314}, "N2": {"Vzz_1e21_V_per_m2": 0.83, "asymmetry": 0.34, "Vzz_axis": "at 62° to its shortest bond (to U)", "isotope": "14N", "quadrupole_coupling_size_MHz": 0.412, "highest_NQR_line_MHz": 0.344}}}, "structure": {"cell": {"a": 6.305, "b": 10.909, "c": 6.695, "beta": 108.24}, "sites": [["Ba", "2a", 0, 0, 0], ["Ba", "4g", 0, 0.3316, 0], ["Ce", "4h", 0, 0.1666, 0.5], ["U", "2d", 0, 0.5, 0.5], ["N", "4i", 0.2478, 0, 0.6849], ["N", "8j", 0.2167, 0.3436, 0.6805]], "relaxed_in": "r²SCAN", "starting_structure": "a calculated one from the Alexandria database"}, "ground_state": {"method": "r²SCAN", "program": "dft", "energy_above_hull_meV_per_atom": 0, "magnetic_order": "ferromagnetic", "kind_of_order_is_decided_in_this_method": false}, "notes_on_the_results": {"notes": ["In 10²¹ V/m², Vzz comes out as +22.8 (asymmetry 0.03) at Ce and +44.5 (asymmetry 0.04) at U. That isn't given as a value, since the f shell may be partly filled, and this calculation can't be relied on for which of its orbitals are filled.", "By Löwdin's projections, N1's p orbital along the axis of Vzz holds 1.33 electrons, and the two across it 1.35 each on average; N2's p orbital along the axis of Vzz holds 1.33 electrons, and the two across it 1.35 each on average. These counts move charge from anions to cations, so they compare only between sites with like neighbours, and to about 0.03 electron. In our tests an imbalance of under 0.2 electron followed the gradient poorly.", "At Ba1 and Ba2, a coarser mesh of k-points may change the gradient by up to a quarter, or by 0.04 × 10²¹ V/m² where it is small.", "The remaining notes are on the crystal's structure and ground state.", "The ground state's moments on uranium are the spins alone, without the orbital moments that spin–orbit coupling brings. The real moments on uranium, and their order, may be quite different, and in many such metals they vanish.", "The magnetic order is undecided, since the lowest states are too close to rank with confidence."]}, "run_times": {"this_property": ["r²SCAN single point with electric field gradients, 2 runs (12 atoms, spin-polarised): 2.2 min (448 k-points) and 3.2 min (900 k-points) on 16 vCPUs (Intel Xeon).", "r²SCAN single point (12 atoms, 8×8×8 k-mesh, spin-polarised): 2.5 min on 16 vCPUs (Intel Xeon).", "Together these used 2.1 vCPU-hours."]}}